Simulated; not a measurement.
{"formula": "IrSiTe", "space_group": "P2_1/c", "property": "band gap", "method": {"name": "HSE06, without phonons or spin–orbit coupling, but for the values that name the coupling", "program": "dft", "known_error": "In our tests on nine compounds of Pd, Pt or Ir without moments, none an oxide, fluoride or chloride, HSE06 missed the measured gap by 0.3 eV on average, either way."}, "notes": ["In our tests on eight semiconductors of Ru or Ir, HSE06's gaps were 0.3 eV wider than measured on average, and r²SCAN's were the nearer in six.", "HSE06's band edges were sought on its k-mesh, at points where the ground state's bands lie at or near their edges, and where its own levels pointed to a narrower gap. So a place that symmetry doesn't fix is usually taken from those bands, and is only rough.", "The change that spin–orbit coupling makes to the gap is from HSE06 made self-consistent with it.", "Coordinates of k are in the reciprocal axes of the conventional cell."], "structure": {"cell": {"a": 6.359, "b": 6.289, "c": 6.363, "beta": 113.54}, "sites": [["Ir", "4e", 0.2108, 0.0159, 0.2058], ["Si", "4e", 0.1429, 0.1477, 0.8328], ["Te", "4e", 0.3405, 0.6191, 0.1417]], "relaxed_in": "r²SCAN", "starting_structure": "a calculated one from the Alexandria database"}, "values": {"band_gap_eV": 1.53, "gap_type": "indirect", "valence_top_at": "near k = (0.09, 0, 0.36)", "conduction_bottom_at": "Γ", "least_direct_gap_eV": 1.75, "least_direct_gap_at": "near k = (0.13, 0.41, −0.47)", "band_gap_with_spin_orbit_eV": 1.51, "least_direct_gap_with_spin_orbit_eV": 1.73}, "ground_state": {"method": "r²SCAN", "program": "dft", "energy_above_hull_meV_per_atom": 0, "band_gap_eV": 1.13, "band_gap_with_spin_orbit_eV": 1.11, "magnetic_order": "none"}, "run_times": {"this_property": ["HSE06 single point with band energies, 2 runs (12 atoms): 30 s (20 k-points, bands at 2 k-points) and 3.5 min (72 k-points, bands at 8 k-points) on 16 vCPUs (AMD EPYC).", "HSE06+SOC single point with band energies (12 atoms, 20 k-points, bands at 2 k-points): 5.6 min on 16 vCPUs (AMD EPYC).", "Together these used 2.6 vCPU-hours."]}}